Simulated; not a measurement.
{"formula": "V3MnRu4", "space_group": "Pmmm", "property": "Bader charges", "method": {"name": "r²SCAN, with Bader's analysis of the density", "program": "our DFT code", "known_error": "In our tests on over 100 crystals, our DFT code's and VASP's mean charges of an element differed by 0.01 e in the median, and by about 0.3 e at most, in perchlorates, where our DFT code's match a calculation with all the electrons."}, "notes": ["A Bader charge is not an oxidation state: in a salt it's usually smaller, and in an alloy it also counts how the atoms share the space.", "Our own script averages the atoms' charges, and gives any maximum of the density on a bond between two like atoms of a non-metal or metalloid to those atoms.", "Electrons between the atoms, as in an electride, count as an atom's unless the density has a maximum there.", "The remaining notes are on the crystal's structure and ground state.", "r²SCAN can give a metal moments that are too large, or that the real one lacks, and can choose the wrong order."], "values": {"mean_charges_e": {"V": 1.14, "Mn": 0.66, "Ru": -1.02}, "mean_basin_volumes_Å3": {"V": 9.2, "Mn": 10.4, "Ru": 17.4}}, "structure": {"cell": {"a": 2.987, "b": 4.26, "c": 8.445}, "sites": [["V", "1a", 0, 0, 0], ["V", "2r", 0, 0.5, 0.2591], ["Mn", "1c", 0, 0, 0.5], ["Ru", "1f", 0.5, 0.5, 0], ["Ru", "1h", 0.5, 0.5, 0.5], ["Ru", "2s", 0.5, 0, 0.2373]], "relaxed_in": "r²SCAN", "starting_structure": "a calculated one from the Alexandria database"}, "ground_state": {"method": "r²SCAN", "program": "our DFT code", "energy_above_hull_meV_per_atom": 26, "magnetic_order": "antiferromagnetic"}, "notes_on_the_results": {"notes": ["The remaining notes are on the crystal's structure and ground state.", "The crystal lies 26 meV per atom above another structure of this formula, one built by analogy with a form of V₃Ru₄Si, in space group R-3m."]}, "run_times": {"this_property": ["Our DFT code, r²SCAN single point with Bader charges (16 atoms, 384 k-points, spin-polarised): 39 s on 16 vCPUs (Intel Xeon)."]}}